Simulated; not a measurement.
{"formula": "MnPtAl", "space_group": "P6_3/mmc", "property": "electric field gradients and quadrupole couplings", "method": {"name": "r²SCAN", "program": "dft", "known_error": "These runs use the DFT code's usual PAW data, as the ground state did."}, "notes": ["The gradients are for atoms at rest. Vzz is the tensor's principal value of largest size. A coupling is the size of eQVzz/h, for the isotope's tabulated quadrupole moment Q (Stone, IAEA, INDC(NDS)-0833, 2021).", "Spin–orbit coupling is left out, which can move the gradients at and beside Pt. In our tests it moved some heavy elements' by next to nothing, and Bi's in Bi₂Se₃ by over half.", "We haven't compared a gradient at Pt with measurement, so the known error doesn't cover it.", "The gradients are those of the magnetic state, whose order, uneven filling of the orbitals or slight distortion can give a site a gradient or an asymmetry that the structure's symmetry forbids. Where it makes a site's atoms differ, the largest is given. An NQR line leaves out the hyperfine field of that order, which would split it.", "The remaining notes are on the crystal's structure and ground state.", "r²SCAN can give a metal moments that are too large, or that the real one lacks, and can choose the wrong order.", "r²SCAN's large moments on Mn made several metals' volumes over 5% too large in our tests."], "caution": "Some of these results are doubtful; see the notes after them.", "structure": {"cell": {"a": 4.33, "c": 5.504}, "sites": [["Mn", "2a", 0, 0, 0], ["Pt", "2c", "1/3", "2/3", 0.25], ["Al", "2d", "1/3", "2/3", 0.75]], "relaxed_in": "r²SCAN", "starting_structure": "a calculated one from the Open Quantum Materials Database"}, "values": {"sites": {"Mn": {"Vzz_1e21_V_per_m2": -1.86, "asymmetry": 0.0, "isotope": "55Mn", "quadrupole_coupling_size_MHz": 14.8, "highest_NQR_line_MHz": 4.45}, "Pt": {"Vzz_1e21_V_per_m2": 22.8, "asymmetry": 0.0, "Vzz_axis": "along c (towards a neighbouring Al)"}, "Al": {"Vzz_1e21_V_per_m2": 3.27, "asymmetry": 0.0, "isotope": "27Al", "quadrupole_coupling_size_MHz": 11.6, "highest_NQR_line_MHz": 3.47}}}, "ground_state": {"method": "r²SCAN", "program": "dft", "energy_above_hull_meV_per_atom": 0, "magnetic_order": "ferromagnetic", "kind_of_order_is_decided_in_this_method": false}, "notes_on_the_results": {"notes": ["By Löwdin's projections in the DFT code, Pt's d orbitals hold 9.10 electrons, and dxy + dx²−y² − (dxz + dyz)/2 − dz² is −0.05, with z along the axis of Vzz. These counts move charge from anions to cations, so they compare only between sites with like neighbours, and to about 0.03 electron. A positive imbalance makes Vzz more positive, but uneven p orbitals, which aren't counted, often outweigh it.", "The gradient at Pt is what is left of large parts that cancel.", "At Mn and Al, a coarser mesh of k-points may change the gradient by up to a quarter, or by 0.04 × 10²¹ V/m² where it is small.", "The remaining notes are on the crystal's structure and ground state.", "The crystal's relaxation began in space group Pnma with 12 atoms in the primitive cell, and ended within 0.03 Å of the higher symmetry of space group P6_3/mmc.", "The magnetic order is undecided, since the lowest states are too close to rank with confidence."]}, "run_times": {"this_property": ["r²SCAN single point with electric field gradients (12 atoms, 1,056 k-points, spin-polarised): 1.8 min on 16 vCPUs (Intel Xeon).", "r²SCAN single point with electric field gradients on a coarser k-mesh as a check (12 atoms, 490 k-points, spin-polarised): 90 s on 4 vCPUs (Intel Xeon).", "r²SCAN single point (12 atoms, 490 k-points, spin-polarised): 50 s on 16 vCPUs (Intel Xeon).", "Together these used 48 vCPU-minutes."]}}